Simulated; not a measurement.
{"formula": "BaBi2O4", "space_group": "R-3m", "property": "Seebeck coefficient against doping and temperature", "of": {"carriers": "holes"}, "method": {"name": "Boltzmann equation at a constant relaxation time, on HSE06's bands with spin–orbit coupling, as our own script fitted them to its levels and r²SCAN's", "program": "The DFT code and BoltzTraP2 26.3.1", "known_error": "In our only tests with gaps over 1 eV in r²SCAN, on three oxides and TiCoSb, whose gaps reach 2.2 eV, it fell short of all 14 measured coefficients, typically by a third. Our checks add no k-points between the lines that a note describes, so a value can occasionally be off by several times what they show, above all where many bands cross near an edge, as in a supercell."}, "notes": ["Each mass is that of one parabolic band with as many holes and the same conductivity or Seebeck coefficient.", "While one sign of carrier conducts, the coefficient depends on how the relaxation time changes with energy, and not on its length. The second set of values has scattering in proportion to the density of states, which in doped crystals missed measurements by more, nearly always falling short, and sometimes had the wrong sign.", "The highest power factor is sought among the dopings of 10¹⁷ to 10²¹ per cm³ that give the coefficient the carriers' own sign, and leave the Fermi level within 0.5 eV of the gap.", "Doping only moves the Fermi level in the static crystal's bands, which is crude at 10²¹ per cm³. Phonon drag and polarons are left out, and whether the crystal can be so doped or so heated isn't calculated.", "The remaining notes are on the crystal's structure and ground state.", "Without spin–orbit coupling, a wide gap in r²SCAN+rVV10 of an oxide of Bi is typically within about 10% of the measured edge of absorption."], "caution": "Some of these results are doubtful; see the notes after them.", "structure": {"cell": {"a": 4.024, "c": 30.299}, "sites": [["Ba", "3a", 0, 0, 0], ["Bi", "6c", 0, 0, 0.2242], ["O", "6c", 0, 0, 0.1093], ["O", "6c", 0, 0, 0.2907]], "relaxed_in": "r²SCAN+rVV10", "starting_structure": "a calculated one from the Alexandria database"}, "values": {"net_doping_per_cm3": [1e+18, 1e+19, 1e+20, 1e+21], "seebeck_coefficient_microvolt_per_K": {"300 K": [598, 400, 204, 60], "600 K": [674, 476, 279, 108], "900 K": [722, 524, 327, 143]}, "seebeck_coefficient_with_scattering_by_density_of_states_microvolt_per_K": {"300 K": [588, 390, 192, 17], "600 K": [643, 445, 246, 63], "900 K": [680, 482, 284, 96]}, "seebeck_coefficient_by_axis_microvolt_per_K": {"a": {"300 K": [598, 400, 204, 60], "600 K": [674, 476, 279, 108], "900 K": [722, 524, 327, 143]}, "c": {"300 K": [null, null, null, null], "600 K": [null, null, null, null], "900 K": [null, null, null, null]}}, "conductivity_over_relaxation_time_1e18_per_ohm_m_s": {"300 K": [0.027, 0.27, 2.7, 24], "600 K": [0.025, 0.25, 2.5, 23], "900 K": [0.024, 0.24, 2.3, 22]}, "conductivity_over_relaxation_time_by_axis_1e18_per_ohm_m_s": {"a": {"300 K": [0.041, 0.41, 4.0, 36], "600 K": [0.038, 0.38, 3.8, 35], "900 K": [0.035, 0.35, 3.5, 32]}, "c": {"300 K": [null, null, null, null], "600 K": [null, null, null, null], "900 K": [null, null, null, null]}}, "fermi_level_below_the_valence_band_top_eV": {"300 K": [-0.13, -0.07, 0.0, 0.15], "600 K": [-0.3, -0.18, -0.05, 0.14], "900 K": [-0.49, -0.31, -0.12, 0.11]}, "conductivity_mass_in_electron_masses": {"300 K": [1.0, 1.0, 1.1, 1.2], "600 K": [1.1, 1.1, 1.1, 1.2], "900 K": [1.2, 1.2, 1.2, 1.3]}, "seebeck_mass_in_electron_masses": {"300 K": [2.3, 2.2, 2.1, 2.0], "600 K": [2.0, 2.0, 2.0, 2.0], "900 K": [2.0, 2.0, 2.0, 1.9]}, "highest_power_factor_over_relaxation_time_1e10_W_per_m_K2_s": {"300 K": 12, "600 K": 28, "900 K": 45}, "doping_at_that_power_factor_per_cm3": {"300 K": 2e+20, "600 K": 6e+20, "900 K": 8e+20}, "seebeck_coefficient_at_that_power_factor_microvolt_per_K": {"300 K": 166, "600 K": 142, "900 K": 157}, "gap_of_these_bands_eV": 3.01}, "ground_state": {"method": "r²SCAN+rVV10", "program": "dft", "energy_above_hull_meV_per_atom": 96, "magnetic_order": "none"}, "notes_on_the_results": {"notes": ["The bands are r²SCAN's, corrected by a fit to HSE06's own levels at 48 k-points. Near the edges the fit misses a point that is left out of it by about 2 meV, on average.", "The bands have a gap of 3.01 eV, against a gap of 2.50 eV in r²SCAN with spin–orbit coupling.", "Within 0.3 eV of their top, the valence bands have maxima at a point near k = (0.33, 0.33, 0.5) (2 valleys) and at a point near k = (0.33, 0.33, 0.25) (2 valleys, 0.15 eV lower). Here k is in the reciprocal axes of the conventional cell. Valleys with a barrier of under 15 meV between them count as one. Where two bands cross, the interpolation can make the crossing look like a valley.", "The sums count the calculated bands' states within 1.2 eV of the band edges, with BoltzTraP2's limit on the Fermi function's argument (fd._FD_XMAX) set to 60. For the second set, our script finds the mean squared velocity at each energy in bins of 0.005 meV, on up to eight randomly shifted k-meshes.", "BoltzTraP2 interpolated the bands from 825 k-points that symmetry leaves distinct, and misses further points near the edges by about 1 meV. The crystal's lattice planes lie up to 10.1 Å apart, so each k-point near a band edge was put on a line of 16 across the zone, at right angles to those planes. As a check, the sums were repeated with lines of half as many, and with a Fourier series that is smoother from one line to the next, each time with other random shifts. That changes the given tables of Seebeck coefficients and conductivities by 5% or less, with a coefficient's size taken as at least 86 μV/K and at most 500. Any that it changes by over 5%, or doesn't give, is null, as is an axis's coefficient wherever its conductivity is. So is any mass or power factor that rests on one, or itself changes by over 10%, or whose best doping isn't settled. The values along an axis are null wherever it conducts under 2% as well as the best, since the fit's errors of a few meV can exceed the bands' own dispersion along it.", "The values without an axis are for grains of all orientations side by side. It can conduct under 5% as well along c as it does at best, so the coefficient there is of little use.", "The remaining notes are on the crystal's structure and ground state.", "The crystal lies 96 meV per atom above another structure of this formula, one built by analogy with a form of SrBi₂O₄, in space group C2/m."]}, "run_times": {"this_property": ["r²SCAN single point, 2 runs (7 atoms): 5 s (100 k-points) and 7 s (338 k-points) on 4 vCPUs (AMD EPYC).", "r²SCAN single point with band energies, 2 runs (7 atoms, 100 k-points): 6 s (bands at 12 k-points) and 8 s (bands at 61 k-points) on 4 vCPUs (AMD EPYC).", "r²SCAN+SOC single point with band energies, 3 runs (7 atoms, 100 k-points): from 12 s (bands at 42 k-points) to 20 s (bands at 128 k-points) on 16 vCPUs (Intel Xeon), summing to 48 s.", "r²SCAN+SOC single point with band energies, 2 runs (7 atoms, 100 k-points): 16 s (bands at 8 k-points) and 20 s (bands at 16 k-points) on 4 vCPUs (Intel Xeon).", "Gaussian-process model of a hybrid's correction to the bands, 3 runs: 1 to 2 s each on 4 vCPUs (AMD EPYC), summing to 4 s.", "HSE06+SOC single point with band energies, 2 runs (7 atoms, 49 k-points, light settings): 73 s (bands at 22 k-points) and 77 s (bands at 18 k-points) on 16 vCPUs (Intel Xeon).", "r²SCAN+SOC single point with band energies, 4 runs (7 atoms, 100 k-points): from 11 s (bands at 165 k-points) to 16 s (bands at 164 k-points) on 16 vCPUs (Intel Xeon), summing to 57 s.", "BoltzTraP2, band interpolation and Boltzmann transport, 3 runs (7 atoms, 4 bands): from 7 s (421 irreducible k-points) to 19 s (825 irreducible k-points) on 4 vCPUs (AMD EPYC), summing to 37 s.", "BoltzTraP2, band interpolation and search for valleys (7 atoms, 4 bands, 173 irreducible k-points): 3 s on 4 vCPUs (AMD EPYC).", "Together these used 75 vCPU-minutes."]}}